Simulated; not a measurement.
{"formula": "HfS2", "space_group": "P-3m1", "property": "a dopant's or impurity's charge states, levels and formation energy", "of": {"defect": "K on Hf's site"}, "series": ["Guests on Hf's site in HfS2 (P-3m1)", "K on Hf's site in different crystals"], "results": {"r²SCAN+rVV10": {"method": {"name": "r²SCAN+rVV10 supercell at one k-point, searched from several starting structures in PBEsol, corrected for its size, and set against HSE06's band edges, with the energies of the states that are stable or nearly so from a larger supercell of 108 atoms at four k-points", "program": "VASP 6.6.1 for the supercells and the alignment of the band edges, and our DFT code for the host's permittivities, gap in HSE06 and competing phases, with our own scripts for the search, the relaxations and the size correction", "known_error": "As it's run here, against 16 measured levels of s and p elements on a site (12 in Si or Ge), this method was 0.09 eV off on average, or 7% of the gap (34% at worst), where guessing mid-gap is 31% off. That passed our mark. It gave no value for 2 more. The tests of the method as it's run here weren't blind: the calculation, and our rules for which values count, were refined after results on those cases had been seen, though nothing was fitted to them. Formation energies were checked only for 8 interstitial 3d metals in Si, and were 0.43 eV (16%) from measured ones on average, and mostly too low.", "formation_energies": "They are VASP's, all lowered by 0.13 eV, which is our DFT code's difference from it on single points at a charge of −3, each with its own elements. That is because VASP's PAW files here are lighter. At a charge of +1 the shifted energy still lies about 0.10 eV below our DFT code's."}, "values": {"host_band_gap_in_HSE06_eV": 1.85, "stable_charges": [1, -1, -3], "transition_levels": [{"charges": "+1/-1", "above_valence_band_eV": 0.6, "below_conduction_band_eV": 1.26}, {"charges": "-1/-3", "above_valence_band_eV": 0.85, "below_conduction_band_eV": 1.0}], "formation_energy_with_fermi_level_at_valence_band_top_eV": {"+1": 3.32, "0": 4.1, "-1": 4.52, "-2": 5.7, "-3": 6.22}, "formation_energy_with_fermi_level_in_mid_gap_eV": 3.44, "growth_for_these_energies": {"favours_the_defect": "most", "chemical_potentials_from_elements_at_0_K_eV": {"K": -2.61, "Hf": -5.1}, "in_equilibrium_with": ["solid HfS₃ from the Materials Project", "solid K₂Hf₃S₇ from our own calculations"]}}, "bader_charges": {"method": "Bader's partition of r²SCAN+rVV10's density in our DFT code, on VASP's structures and spins, in units of e. They are usually much smaller than formal charges.", "by_the_cell's_charge": {"+1": {"guest": 0.8, "atom_that_it_replaces": 2.25, "nearest_neighbours": [{"element": "S", "count": 6, "mean_charge": -0.96, "in_the_perfect_crystal": -1.12}]}, "−1": {"guest": 0.8, "atom_that_it_replaces": 2.25, "nearest_neighbours": [{"element": "S", "count": 6, "mean_charge": -1.05, "in_the_perfect_crystal": -1.12}]}, "−3": {"guest": 0.71, "atom_that_it_replaces": 2.25, "nearest_neighbours": [{"element": "S", "count": 6, "mean_charge": -1.13, "in_the_perfect_crystal": -1.12}]}}}, "second_code": {"method": "Our DFT code repeated the stable states in r²SCAN+rVV10 as single points on VASP's structures and spins, with its own PAW files and its own energies of the elements. It then searched each for a lower electronic state, with the spin free and the atoms held. The structures, the band edges, any change in a larger supercell and any hydrogen-like estimate are taken from the first calculation, so those aren't checked.", "levels_above_valence_band": {"(+1/−1)": {"VASP_eV": 0.6, "difference_as_percent_of_the_gap": -1.2}, "(−1/−3)": {"VASP_eV": 0.85, "dft_eV": 0.82, "difference_as_percent_of_the_gap": -1.6}}, "formation_energy_from_the_elements_in_mid_gap": {"VASP_eV": 6.06, "dft_eV": 5.93, "difference_as_percent": -2.1}, "search_by_charge": {"+1": "It found no state more than 0.05 eV lower.", "−1": "It found no state more than 0.05 eV lower.", "−3": "It found no state more than 0.05 eV lower."}}}, "HSE06": {"method": {"name": "HSE06 supercell at one k-point, with the atoms relaxed from where r²SCAN+rVV10 left them after a search in PBEsol, and corrected for its size, with r²SCAN+rVV10's changes of energy in a larger supercell of 108 atoms at four k-points", "program": "Our DFT code, after the semilocal runs in VASP 6.6.1, with our own scripts for the search, the relaxations and the size correction", "known_error": "As it's run here, against 18 measured levels of s and p elements on a site (13 in Si or Ge), this method was 0.08 eV off on average, or 9% of the gap (36% at worst), and mostly too high, where guessing mid-gap is 32% off. That passed our mark. The tests of the method as it's run here weren't blind: the calculation, and our rules for which values count, were refined after results on those cases had been seen, though nothing was fitted to them."}, "values": {"host_band_gap_eV": 1.86, "stable_charges": [1, -1, -3], "transition_levels": [{"charges": "+1/-1", "above_valence_band_eV": 0.74, "below_conduction_band_eV": 1.13}, {"charges": "-1/-3", "above_valence_band_eV": 0.96, "below_conduction_band_eV": 0.9}]}}, "DD-RSH-CAM": {"method": {"name": "DD-RSH-CAM supercell at one k-point, with the atoms relaxed from where r²SCAN+rVV10 left them after a search in PBEsol, and corrected for its size, with r²SCAN+rVV10's changes of energy in a larger supercell of 108 atoms at four k-points", "program": "Our DFT code, after the semilocal runs in VASP 6.6.1, with our own scripts for the search, the relaxations and the size correction", "known_error": "As it's run here, against 16 measured levels of s and p elements on a site (13 in Si or Ge), this method was 0.10 eV off on average, or 10% of the gap (42% at worst), and mostly too high, where guessing mid-gap is 31% off. That passed our mark. It gave no value for 2 more. The tests of the method as it's run here weren't blind: the calculation, and our rules for which values count, were refined after results on those cases had been seen, though nothing was fitted to them."}, "values": {"host_band_gap_eV": 2.07, "stable_charges": [1, -1, -3], "transition_levels": [{"charges": "+1/-1", "above_valence_band_eV": 0.87, "below_conduction_band_eV": 1.19}, {"charges": "-1/-3", "above_valence_band_eV": 1.09, "below_conduction_band_eV": 0.98}]}}}, "formation_energy_from_the_elements_in_mid_gap": {"about": "The guest comes from its element at 0 K, and any atom that it replaces returns to its own, so no compound limits their chemical potentials. The Fermi level is in the middle of HSE06's gap, and each method has its own lowest charge there. The elements have r²SCAN's structures and magnetic orders in each method, but for weak moments and moves worth under 0.05 eV, and any change that r²SCAN found in a larger supercell is added in each. Unless it's noted otherwise, the r²SCAN and rev-vdW-DF2 values are VASP's, shifted by our DFT code's difference from it on single points in r²SCAN. The HSE06 value comes from the same code and supercells as its levels, with no dispersion forces. The rev-vdW-DF2 value comes from single points in VASP on r²SCAN's structures and spins, at each charge within 0.5 eV of the lowest in r²SCAN. HSE06's and rev-vdW-DF2's formation energies haven't been checked against measurements. The charge in mid-gap is −3 in r²SCAN+rVV10, −1 in HSE06, −3 in rev-vdW-DF2. HSE06's value rests on elemental Hf, and a hybrid is poorly suited to a metal with partly filled d bands.", "r²SCAN+rVV10": {"program": "VASP, shifted towards our DFT code", "charge": -3, "energy_eV": 5.93}, "HSE06": {"program": "our DFT code", "charge": -1, "energy_eV": 6.53, "by_charge_with_fermi_level_at_valence_band_top_eV": {"+1": 5.98, "−1": 7.46, "−3": 9.38}}, "rev-vdW-DF2": {"program": "VASP, shifted towards our DFT code", "charge": -3, "energy_eV": 5.26}, "agreement": {"on_the_sign": "they agree", "spread_eV": 1.27, "spread_as_percent_of_the_mean_size": 22}}, "explaining_quantities": {"about": "These are for the first supercell, and the charges that came out stable, except those whose energy is only an estimate. Each functional relaxes from the last one's structure, and stops once it's predicted to gain under 8 meV more (16 in r²SCAN, after its first step), so distances may be a few hundredths of an Å off its own minimum, or still the last one's. One k-point can split bonds that should be equal, by as much as 6% for a soft centre in a narrow gap, and so a splitting of that size doesn't show a real distortion. A guest's move off its site may be false too. Orbitals are Kohn–Sham ones at the supercell's one k-point, which misses the band edges, and count from that functional's own valence-band top with no correction for the cell's charge, so they aren't transition levels. The nearest atoms needn't all be bonded.", "host_band_edges_on_r²SCAN+rVV10's_structure_with_the_mean_potentials_aligned": {"r²SCAN+rVV10": {"valence_band_top_eV": 0.0, "conduction_band_bottom_eV": 1.35}, "HSE06": {"valence_band_top_eV": -0.3, "conduction_band_bottom_eV": 1.55}}, "host_static_permittivity_in_r²SCAN_principal_values": [5.4, 35.5, 35.5], "r²SCAN+rVV10": {"moments_and_shares": "within VASP's atomic spheres", "nearest_atoms_of_the_replaced_atom_Å": {"S": [2.54, 2.54, 2.54, 2.54, 2.54, 2.54]}, "by_charge": {"+1": {"nearest_atoms_Å": {"S": [2.87, 2.9, 2.93, 2.93, 3.07, 3.24]}, "guest_off_its_site_Å": 2.33, "largest_move_of_a_host_atom_Å": 1.11, "the_cell's_moment_μB": 0, "highest_filled_orbital": {"eV": -0.24, "percent_on_the_guest": 0}, "lowest_empty_orbital": {"eV": 1.54, "percent_on_the_guest": 0}}, "-1": {"nearest_atoms_Å": {"S": [2.84, 2.86, 2.87, 3.24, 3.24, 3.43]}, "guest_off_its_site_Å": 1.82, "largest_move_of_a_host_atom_Å": 1.1, "the_cell's_moment_μB": 0, "highest_filled_orbital": {"eV": 0.32, "percent_on_the_guest": 2}, "lowest_empty_orbital": {"eV": 1.45, "percent_on_the_guest": 0}}, "-3": {"nearest_atoms_Å": {"S": [2.81, 2.81, 2.82, 2.83, 2.84, 2.84]}, "guest_off_its_site_Å": 0.05, "largest_move_of_a_host_atom_Å": 0.32, "the_cell's_moment_μB": 0, "highest_filled_orbital": {"eV": 0.66, "percent_on_the_guest": 1}, "lowest_empty_orbital": {"eV": 1.29, "percent_on_the_guest": 0}}}}, "HSE06": {"moments_and_shares": "Hirshfeld's and Voronoi's, in our DFT code", "nearest_atoms_of_the_replaced_atom_Å": {"S": [2.54, 2.54, 2.54, 2.54, 2.54, 2.54]}, "by_charge": {"+1": {"nearest_atoms_Å": {"S": [2.88, 2.89, 2.93, 2.94, 3.06, 3.24]}, "guest_off_its_site_Å": 2.34, "largest_move_of_a_host_atom_Å": 1.11, "the_cell's_moment_μB": 0, "highest_filled_orbital": {"eV": -0.26, "percent_on_the_guest": 0}, "lowest_empty_orbital": {"eV": 2.12, "percent_on_the_guest": 0}}, "-1": {"nearest_atoms_Å": {"S": [2.85, 2.87, 2.87, 3.21, 3.25, 3.4, 3.55]}, "guest_off_its_site_Å": 1.86, "largest_move_of_a_host_atom_Å": 1.09, "the_cell's_moment_μB": 0, "highest_filled_orbital": {"eV": 0.32, "percent_on_the_guest": 2}, "lowest_empty_orbital": {"eV": 1.97, "percent_on_the_guest": 0}}, "-3": {"nearest_atoms_Å": {"S": [2.82, 2.82, 2.83, 2.84, 2.84, 2.84]}, "guest_off_its_site_Å": 0.05, "largest_move_of_a_host_atom_Å": 0.32, "the_cell's_moment_μB": 0, "highest_filled_orbital": {"eV": 0.69, "percent_on_the_guest": 1}, "lowest_empty_orbital": {"eV": 1.79, "percent_on_the_guest": 0}}}}, "DD-RSH-CAM": {"moments_and_shares": "Hirshfeld's and Voronoi's, in our DFT code", "nearest_atoms_of_the_replaced_atom_Å": {"S": [2.54, 2.54, 2.54, 2.54, 2.54, 2.54]}, "by_charge": {"+1": {"nearest_atoms_Å": {"S": [2.87, 2.89, 2.93, 2.94, 3.06, 3.24]}, "guest_off_its_site_Å": 2.34, "largest_move_of_a_host_atom_Å": 1.11, "the_cell's_moment_μB": 0, "highest_filled_orbital": {"eV": -0.26, "percent_on_the_guest": 0}, "lowest_empty_orbital": {"eV": 2.33, "percent_on_the_guest": 0}}, "-1": {"nearest_atoms_Å": {"S": [2.85, 2.87, 2.88, 3.2, 3.24, 3.39, 3.54]}, "guest_off_its_site_Å": 1.87, "largest_move_of_a_host_atom_Å": 1.09, "the_cell's_moment_μB": 0, "highest_filled_orbital": {"eV": 0.33, "percent_on_the_guest": 2}, "lowest_empty_orbital": {"eV": 2.18, "percent_on_the_guest": 0}}, "-3": {"nearest_atoms_Å": {"S": [2.82, 2.82, 2.83, 2.84, 2.84, 2.84]}, "guest_off_its_site_Å": 0.05, "largest_move_of_a_host_atom_Å": 0.32, "the_cell's_moment_μB": 0, "highest_filled_orbital": {"eV": 0.68, "percent_on_the_guest": 2}, "lowest_empty_orbital": {"eV": 2.01, "percent_on_the_guest": 0}}}}}, "structure": {"host": {"relaxed_in": "r²SCAN+rVV10", "relaxed_by": "our DFT code", "cell": {"a": 3.63, "c": 5.88}, "sites": [["Hf", "1a", 0, 0, 0], ["S", "2d", "1/3", "2/3", 0.2446]], "starting_structure": "a calculated one from the Materials Project"}, "defect_in_r²SCAN+rVV10": {"supercell_vectors_Å": [[10.891, 0.0, 0.0], [5.446, 9.432, 0.0], [0.0, 0.0, 11.76]], "the_16_nearest_atoms_from_the_guest_by_charge_Å": {"+1": [["S", 1.91, 1.51, 1.54], ["S", -1.62, -0.71, -2.29], ["S", -2.03, 2.02, 0.62], ["S", 0.85, -2.68, 0.85], ["S", 2.01, -0.7, -2.21], ["S", 0.21, 2.38, -2.19], ["S", -1.19, -0.56, 3.4], ["S", -3.12, -1.72, 0.86], ["Hf", 0.22, 0.34, -3.77], ["S", 0.69, 1.98, 3.21], ["Hf", -1.29, -2.72, 2.41], ["Hf", -3.13, 0.42, 2.24], ["Hf", -1.19, 3.42, 2.32], ["S", 0.19, -3.85, -2.21], ["S", 4.0, -1.63, 1.14], ["Hf", 2.38, -2.71, 2.86]], "-1": [["S", 0.15, 2.83, -0.25], ["S", -2.73, -0.82, -0.22], ["S", 2.73, -0.83, -0.24], ["S", 0.16, -1.77, 2.7], ["S", 0.11, -1.49, -2.88], ["S", -1.64, 1.36, 2.68], ["S", 1.97, 1.36, 2.67], ["Hf", 1.97, -2.66, -1.81], ["S", 0.12, -3.77, -0.37], ["Hf", -1.7, -2.81, -1.94], ["S", -1.56, 1.45, -3.25], ["S", 1.91, 1.42, -3.25], ["Hf", -3.43, 0.51, -2.21], ["Hf", 0.17, 0.33, 4.17], ["Hf", 3.66, 0.49, -2.03], ["Hf", -1.61, 3.46, -1.82]], "-3": [["S", 2.06, 1.19, -1.49], ["S", -2.07, 1.19, -1.48], ["S", 0.0, -2.4, -1.48], ["S", -2.03, -1.17, 1.59], ["S", 2.04, -1.18, 1.58], ["S", 0.0, 2.36, 1.58], ["Hf", 3.57, 0.0, 0.06], ["Hf", 1.79, 3.09, 0.05], ["Hf", -3.57, 0.0, 0.06], ["Hf", -1.78, -3.09, 0.06], ["Hf", -1.79, 3.1, 0.06], ["Hf", 1.79, -3.1, 0.06], ["S", 0.0, 4.2, -1.41], ["S", -3.64, -2.1, -1.4], ["S", 3.64, -2.1, -1.4], ["S", 3.64, 2.1, 1.52]]}}}, "notes": {"on all the methods": ["Charges from +1 to −3 were calculated, in a supercell of 54 atoms whose images lie 10.9 Å apart. There, at one mean-value k-point, away from Γ, VASP relaxed 75 defect structures with PBEsol, and then, with r²SCAN+rVV10, the best at each charge that the defect held. A relaxation stops, often at its first step in the second functional, once it is predicted to gain under 4 meV more in the first or 8 meV in the second (16 after its first step), and that gain is counted. One that runs out of steps may have up to 50 meV left. The size correction (after Kumagai and Oba) uses a static permittivity of 5 to 36 by axis. Of the structures in PBEsol, 44 began from random distortions, at charges of +1, 0, −1, −2 and −3, and one of these came to no usable end. Where PBEsol left other forms near the best there, the lowest few were relaxed in r²SCAN+rVV10 too. Last, six in PBEsol began from the best structure of a nearby charge. That stage, with its finds carried to nearby charges, lowered the first supercell's own state by 0.11 eV at −2. Since the first supercell's size can decide between close structures, five more of them, at charges of +1, 0 and −1, were relaxed in r²SCAN+rVV10 in a larger one too. For the charge +1 such a structure lies 0.21 eV (12% of HSE06's gap) below the earlier choice there, and 0.42 eV above it in the first supercell. It takes that one's place in both cells. A structure that was replaced didn't go on to the hybrids, in which it could be the lower.", "No sure result came of the search for a distortion that traps a hole at a charge of −3, so a lower state at a charge of −2 may have been missed.", "At a charge of +1 it has moved so far that it is really an interstitial beside a vacancy.", "This K has no valence electron left to give once the defect's charge is −3, so at −1 and +1 the further holes are on the host's atoms.", "At a charge of 0 the larger supercell changed the energy by far more than is usual, so the two cells may have relaxed to different structures, and the energies and levels there are less sure.", "Only the nearest neighbours are listed, so longer bonds may be left out.", "Every value leaves out spin–orbit coupling, which in r²SCAN+rVV10 hardly changes the host's gap.", "The host was relaxed with its symmetry kept. On a coarser k-mesh that both codes took, VASP's gap with the supercell's PAW files differs from our DFT code's in HSE06 by −0.019 eV (−1.0%), and in DD-RSH-CAM by −0.070 eV (−3.4%). The conduction-band bottom is set by our DFT code's gap, so depths below it from VASP's cells would change by as much against VASP's own.", "DD-RSH-CAM's share of exact exchange comes from the electronic permittivity in r²SCAN, and wasn't made self-consistent. Fitted to the screening in the random-phase approximation on r²SCAN's bands, its inverse range is 1.31 Å⁻¹.", "The search can still miss a lower structure. In 91 settled defects of a random sample, twelve further random starting structures at each charge that they held lowered the least energy at some Fermi level by over 0.1 eV in 11, in r²SCAN's first supercell. The median of those falls was 0.4 eV (17% of the gap), and the largest 1.9 eV. Counting unstable charges too, 27 of 424 states fell by over 0.1 eV. This record's values include no such further random structures.", "At a charge of −2, the stage with random starts replaced the search's earlier state, for a gain of under 0.5 eV. That earlier state didn't go on to any larger supercell or hybrid, where it could be the lower. ", "To scale any error here, 0.1 eV is 5.4% of this crystal's gap in HSE06. The tests and other runs of ours that the methods' notes cite mostly used earlier builds of the programs."], "on r²SCAN+rVV10": ["Aligned by the mean electrostatic potential, HSE06's valence-band top lies 0.30 eV below r²SCAN+rVV10's, and its conduction-band bottom 0.20 eV above r²SCAN+rVV10's, whose gap is 1.35 eV with the supercell's settings. Unless it is said below, a deep level stays put while those edges move, so its depth changes by that edge's shift.", "With r²SCAN+rVV10, VASP also relaxed the states that are stable or nearly so in a larger supercell, of 108 atoms whose images lie 13.9 Å apart, and corrected them likewise. That changed their energies by +0.41 eV at +1, +0.51 eV at 0, +0.28 eV at −1 and −0.80 eV at −3. In that cell they and the perfect crystal were last relaxed with four k-points in place of one, which by itself changed their energies by up to 0.01 eV. One more state was run in that cell, but at a charge of −2, a carrier that was held in the first cell didn't stay localised there by our test, which can be too strict, so its energy is less sure. The results include those changes, while the structures and the relaxation that follows a capture are the first cell's. Any other charge takes the change of the nearest one that was repeated, or of that one's earlier structure where the larger cell chose another. Counting from the valence-band top, and with the structures that the larger cell chose, the first cell alone gave (+1/−1) at 0.67 eV; (−1/−3) at 1.39 eV. A still larger cell might move (−1/−3) and the formation energy by up to as much again, either way.", "The level (+1/−1) takes more than one electron at once (negative U), and there the charge 0 lies 0.17 eV higher. The level (−1/−3) takes more than one electron at once (negative U), and there the charge −2 lies 0.33 eV higher.", "At a charge of −3, it has 6 S at 2.81 to 2.84 Å, where Hf had 6 S at 2.54 Å. At a charge of −1, it has 6 S at 2.84 to 3.43 Å, where Hf had 6 S at 2.54 Å (of which 2 S are now 3.89 to 4.03 Å away), and lies 1.8 Å off the site, and one S atom has moved 1.1 Å away from the defect's site, and two S have formed a bond of 2.10 Å. At a charge of +1, it has 6 S at 2.87 to 3.24 Å, where Hf had 6 S at 2.54 Å (of which 3 S are now 3.64 to 4.76 Å away), and lies 2.3 Å off the site, and one S atom has moved 1.1 Å away from the defect's site, and two S have formed a bond of 2.10 Å.", "At a charge of +1 the defect can capture an electron from the conduction-band bottom, which frees 1.08 eV. Its luminescence isn't settled, since with the atoms held the charge of 0 didn't stay on the defect, so these numbers are only for information. Of that relaxation, 0.12 eV is the correction for the cell's size, mostly for the ions' polarisation beyond it. The motion and its forces are only those within the cell. The two states' parabolas cross 0.01 eV up, which is the classical barrier to capture without light. Any error in HSE06's gap passes into these energies. This capture is at the level (+1/0), 0.77 eV above the valence-band top and 1.08 eV below the conduction-band bottom. That isn't among the levels above, since the state at a charge of 0 misses being stable by 0.17 eV where it comes nearest. In that state, with one unpaired electron and 71% of the atoms' spin on three S, it has 7 S at 2.91 to 3.38 Å, where Hf had 6 S at 2.54 Å (of which 2 S are now 3.95 to 4.09 Å away), and lies 2.0 Å off the site, and 2 S atoms have moved 0.9 to 1.0 Å away from the defect's site, and two S have formed a bond of 2.11 Å.", "The chemical potentials rest on energies at 0 K in r²SCAN+rVV10, by our DFT code, of the elements, the host and any competing phases, each relaxed within its symmetry and searched for lower magnetic states in small cells. Those phases were picked from lists of known and predicted crystals by earlier calculations and learned potentials' estimates, so one may have been missed. Unmeasured cells that seem to be only the host with a little of the guest weren't counted.", "The potentials depend on a compound of which our lists have no measured structure. If it isn't really so stable, the defect would usually cost less."], "on HSE06": ["Our DFT code then relaxed the perfect cell and five of the defect's structures in HSE06, on the same lattice but without dispersion forces. The perfect cell's atoms moved by up to 0.01 Å, which gained 0.01 eV, and the defect's structures were given the same moves beforehand. The valence-band top and the gap of 1.86 eV are HSE06's by our DFT code for the crystal's own cell, whose atoms were relaxed likewise, but on a k-mesh and with its symmetry kept. That widened the gap by 0.01 eV.", "At each structure's end our DFT code searched for a lower electronic state, with the net spin free. The atoms were held in that search, so it can miss a state that is lower only once they have moved. For the states that count it found none more than 0.03 eV lower.", "With r²SCAN+rVV10, VASP also relaxed the states that are stable or nearly so in a larger supercell, of 108 atoms whose images lie 13.9 Å apart, and corrected them likewise. That changed their energies by +0.41 eV at +1, +0.51 eV at 0, +0.28 eV at −1 and −0.80 eV at −3. In that cell they and the perfect crystal were last relaxed with four k-points in place of one, which by itself changed their energies by up to 0.01 eV. One more state was run in that cell, but at a charge of −2, a carrier that was held in the first cell didn't stay localised there by our test, which can be too strict, so its energy is less sure. HSE06 wasn't run in that cell, and its energies at those charges are given the same changes. A still larger cell might move a level by up to as much again, either way. Any other charge takes the change of the nearest one that was repeated, or of that one's earlier structure where the larger cell chose another.", "As the Fermi level rises through the gap, the defect's charge goes from +1 to −1, then −3. (+1/−1) lies 0.74 eV above the valence-band top and 1.13 eV below the conduction-band bottom. It takes more than one electron at once (negative U), and there the charge 0 lies 0.35 eV higher. (−1/−3) lies 0.96 eV above the valence-band top and 0.90 eV below the conduction-band bottom. It takes more than one electron at once (negative U), and there the charge −2 lies 0.45 eV higher.", "Counting from the valence-band top, the study from r²SCAN+rVV10's energies, in HSE06's gap of 1.85 eV on r²SCAN's structure, has (+1/−1) at 0.60 eV; (−1/−3) at 0.85 eV.", "At a charge of −3, it has 6 S at 2.82 to 2.84 Å, where Hf had 6 S at 2.55 Å. At a charge of −1, it has 6 S at 2.85 to 3.40 Å, where Hf had 6 S at 2.55 Å (of which 2 S are now 3.94 to 4.07 Å away), and lies 1.9 Å off the site, and one S atom has moved 1.1 Å away from the defect's site, and two S have formed a bond of 2.09 Å. At a charge of +1, it has 6 S at 2.88 to 3.24 Å, where Hf had 6 S at 2.55 Å (of which 3 S are now 3.62 to 4.76 Å away), and lies 2.3 Å off the site, and one S atom has moved 1.1 Å away from the defect's site, and two S have formed a bond of 2.09 Å.", "The defect's own relaxation in HSE06 gained 0.03 eV at +1, 0.03 eV at 0, 0.03 eV at −1, 0.03 eV at −2 and 0.02 eV at −3.", "The following capture's numbers are only for information, and aren't settled, since one of its two states isn't counted as stable. At a charge of 0 the defect can capture a hole from the valence-band top, which frees 1.09 eV. Its luminescence isn't settled, since in one parabola the forces would account for under half of the relaxation within the cell (as where a bond forms or breaks, or more rarely where one k-point sets the two states' unlike orientations apart in energy), so these numbers are only for information. Of that relaxation, 0.12 eV is the correction for the cell's size, mostly for the ions' polarisation beyond it. The motion and its forces are only those within the cell. The two states' parabolas cross 0.00 eV up, which is the classical barrier to capture without light. Any error in HSE06's gap passes into these energies. This capture is at the level (+1/0), 1.09 eV above the valence-band top and 0.78 eV below the conduction-band bottom. That isn't among the levels above, since the state at a charge of 0 misses being stable by 0.35 eV where it comes nearest. In that state, with one unpaired electron and 61% of the atoms' spin on two S, it has 7 S at 2.92 to 3.36 Å, where Hf had 6 S at 2.55 Å (of which 2 S are now 3.93 to 4.09 Å away), and lies 1.9 Å off the site, and 2 S atoms have moved 0.9 to 1.0 Å away from the defect's site, and two S have formed a bond of 2.09 Å."], "on DD-RSH-CAM": ["Our DFT code then relaxed the perfect cell and five of the defect's structures in DD-RSH-CAM, on the same lattice but without dispersion forces. The perfect cell's atoms moved by up to 0.01 Å, which gained 0.02 eV, and the defect's structures were given the same moves beforehand. The valence-band top and the gap of 2.07 eV are DD-RSH-CAM's by our DFT code for the crystal's own cell, whose atoms were relaxed likewise, but on a k-mesh and with its symmetry kept. That hardly changed the gap. DD-RSH-CAM's share of exact exchange falls from 100% at short range to 13% at long range, which is the inverse of the crystal's electronic permittivity, and is half way between at 0.4 Å. Where a band edge is made of d levels whose shell isn't full, DD-RSH-CAM's gap can be far too wide: by 1 to 3 eV in the monoxides from MnO to NiO (Liu et al., 2020, J. Phys.: Condens. Matter 32, 015502). In our tests it is 0.7 eV too wide in TiO₂, whose shell is empty, and in LiCoO₂, whose cobalt has no moment, it is 6.5 eV where HSE06 gives 4.2.", "At each structure's end our DFT code searched for a lower electronic state, with the net spin free. The atoms were held in that search, so it can miss a state that is lower only once they have moved. For the states that count it found none more than 0.03 eV lower.", "With r²SCAN+rVV10, VASP also relaxed the states that are stable or nearly so in a larger supercell, of 108 atoms whose images lie 13.9 Å apart, and corrected them likewise. That changed their energies by +0.41 eV at +1, +0.51 eV at 0, +0.28 eV at −1 and −0.80 eV at −3. In that cell they and the perfect crystal were last relaxed with four k-points in place of one, which by itself changed their energies by up to 0.01 eV. One more state was run in that cell, but at a charge of −2, a carrier that was held in the first cell didn't stay localised there by our test, which can be too strict, so its energy is less sure. DD-RSH-CAM wasn't run in that cell, and its energies at those charges are given the same changes. A still larger cell might move a level by up to as much again, either way. Any other charge takes the change of the nearest one that was repeated, or of that one's earlier structure where the larger cell chose another.", "As the Fermi level rises through the gap, the defect's charge goes from +1 to −1, then −3. (+1/−1) lies 0.87 eV above the valence-band top and 1.19 eV below the conduction-band bottom. It takes more than one electron at once (negative U), and there the charge 0 lies 0.34 eV higher. (−1/−3) lies 1.09 eV above the valence-band top and 0.98 eV below the conduction-band bottom. It takes more than one electron at once (negative U), and there the charge −2 lies 0.44 eV higher.", "Counting from the valence-band top, the study from r²SCAN+rVV10's energies, in HSE06's gap of 1.9 eV, has (+1/−1) at 0.60 eV; (−1/−3) at 0.85 eV. That puts (+1/−1) 1.25 eV and (−1/−3) 1.00 eV below HSE06's conduction-band bottom.", "At a charge of −3, it has 6 S at 2.82 to 2.84 Å, where Hf had 6 S at 2.55 Å. At a charge of −1, it has 6 S at 2.85 to 3.39 Å, where Hf had 6 S at 2.55 Å (of which 2 S are now 3.95 to 4.08 Å away), and lies 1.9 Å off the site, and one S atom has moved 1.1 Å away from the defect's site, and two S have formed a bond of 2.09 Å. At a charge of +1, it has 6 S at 2.87 to 3.24 Å, where Hf had 6 S at 2.55 Å (of which 3 S are now 3.62 to 4.76 Å away), and lies 2.3 Å off the site, and one S atom has moved 1.1 Å away from the defect's site, and two S have formed a bond of 2.08 Å.", "The defect's own relaxation in DD-RSH-CAM gained 0.03 eV at +1, 0.03 eV at 0, 0.02 eV at −1, 0.02 eV at −2 and 0.01 eV at −3.", "The following capture's numbers are only for information, and aren't settled, since one of its two states isn't counted as stable. At a charge of 0 the defect can capture a hole from the valence-band top, which frees 1.22 eV. Its luminescence isn't settled, since in one parabola the forces would account for under half of the relaxation within the cell (as where a bond forms or breaks, or more rarely where one k-point sets the two states' unlike orientations apart in energy), so these numbers are only for information. Of that relaxation, 0.11 eV is the correction for the cell's size, mostly for the ions' polarisation beyond it. The motion and its forces are only those within the cell. That makes the band 0.26 eV wide at half its height in the cold, and 0.58 eV at 300 K. The two states' parabolas cross 0.00 eV up, which is the classical barrier to capture without light. Any error in DD-RSH-CAM's gap passes into these energies. This capture is at the level (+1/0), 1.22 eV above the valence-band top and 0.85 eV below the conduction-band bottom. That isn't among the levels above, since the state at a charge of 0 misses being stable by 0.34 eV where it comes nearest. In that state, with one unpaired electron and 63% of the atoms' spin on two S, it has 7 S at 2.93 to 3.36 Å, where Hf had 6 S at 2.55 Å (of which 2 S are now 3.93 to 4.10 Å away), and lies 2.0 Å off the site, and 2 S atoms have moved 0.9 to 1.0 Å away from the defect's site, and two S have formed a bond of 2.09 Å."]}, "run_times": ["HSE06 single point, with a search for lower states, in our DFT code, 2 runs (54 atoms): 126 to 207 s each on 8 vCPUs (AMD EPYC, Intel Xeon).", "HSE06 relaxation, with a search for lower states, in our DFT code, 7 runs (54 atoms): 173 to 808 s each on 8 vCPUs (AMD EPYC, Intel Xeon).", "HSE06 band edges of the host in our DFT code (3 atoms): 7 s on 16 vCPUs (AMD EPYC).", "HSE06 relaxation of the host's own cell in our DFT code (3 atoms): 13 s on 8 vCPUs (Intel Xeon).", "HSE06 band edges of the host in our DFT code (3 atoms): 11 s on 8 vCPUs (AMD EPYC).", "DD-RSH-CAM single point, with a search for lower states, in our DFT code, 2 runs (54 atoms): 187 to 289 s each on 8 vCPUs (AMD EPYC, Intel Xeon).", "DD-RSH-CAM relaxation, with a search for lower states, in our DFT code, 7 runs (54 atoms): 166 to 1,430 s each on 8 vCPUs (AMD EPYC, Intel Xeon).", "DD-RSH-CAM band edges of the host in our DFT code (3 atoms): 7 s on 16 vCPUs (AMD EPYC).", "DD-RSH-CAM relaxation of the host's own cell in our DFT code (3 atoms): 11 s on 8 vCPUs (AMD EPYC).", "DD-RSH-CAM band edges of the host in our DFT code (3 atoms): 16 s on 8 vCPUs (Intel Xeon).", "HSE06 single point of a reference in our DFT code, 2 runs (1 to 2 atoms): 9 to 21 s each on 8 vCPUs (AMD EPYC).", "r²SCAN+rVV10 single point, with a search for lower states, in our DFT code, 4 runs (54 atoms): 79 to 136 s each on 8 vCPUs (Intel Xeon).", "r²SCAN+rVV10 single point of a reference in our DFT code, 2 runs (1 to 2 atoms): 5 to 22 s each on 8 vCPUs (Intel Xeon)."]}